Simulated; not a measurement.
{"formula": "ScPd5Al4", "space_group": "P4/mmm", "property": "relaxed structure and formation energy", "method": {"name": "r²SCAN", "program": "dft", "known_error": "On alloys and other crystals with few anions or none in our tests, it missed measured formation enthalpies by 0.05 eV per atom and volumes by 1.5% on average. Its competing phases and elements may have used any of our builds. Put on one zero, their energies agreed within 0.13 meV per atom in nine of ten, but about one magnetic run in fifty ended in another state."}, "notes": ["A learned potential took the relaxation's first steps, and DFT finished it. No distortion of lower symmetry was looked for, except any that an order of spins or orbitals brings, so the crystal may be unstable against one.", "The hull is built from a list of measured and predicted phases of these elements, in the same method. Most of those were relaxed by a learned potential and then loosely by DFT, which in a few left the potential's cell as it was.", "In our tests the cohesive energies of 22 transition metals missed by 0.4 eV per atom on average, and a compound carries its elements' errors in proportion.", "The states at the Fermi level are averaged over about 0.1 eV.", "A label such as Pd1 counts that element's sites, in the structure's order.", "The formation energy is relative to hcp Sc (ferromagnetic in r²SCAN, unlike the real metal; the moments lower that metal by about 40 meV per Sc atom), fcc Pd (ferromagnetic in r²SCAN, unlike the real metal; the moments lower that metal by about 10 meV per Pd atom) and fcc Al.", "Our list of phases has no other structure of this formula, so none was compared."], "structure": {"cell": {"a": 3.057, "c": 15.934}, "sites": [["Sc", "1a", 0, 0, 0], ["Pd", "1d", 0.5, 0.5, 0.5], ["Pd", "2h", 0.5, 0.5, 0.1205], ["Pd", "2h", 0.5, 0.5, 0.3095], ["Al", "2g", 0, 0, 0.2122], ["Al", "2g", 0, 0, 0.4046]], "relaxed_in": "r²SCAN", "before_relaxation": {"source": "a calculated one from the Alexandria database", "space_group": "P4/mmm", "cell": {"a": 3.105, "c": 15.799}, "sites": [["Sc", "1a", 0, 0, 0], ["Pd", "1d", 0.5, 0.5, 0.5], ["Pd", "2h", 0.5, 0.5, 0.1203], ["Pd", "2h", 0.5, 0.5, 0.3105], ["Al", "2g", 0, 0, 0.2126], ["Al", "2g", 0, 0, 0.4052]]}}, "values": {"formation_energy_eV_per_atom": -0.894, "energy_above_hull_meV_per_atom": 48, "cohesive_energy_eV_per_atom": 4.78, "band_gap_eV": 0.0, "states_at_fermi_level_per_eV_per_atom": 0.43, "unenhanced_sommerfeld_coefficient_mJ_per_K2_per_mol_of_atoms": 1.01, "density_g_per_cm3": 7.64, "volume_Å3_per_atom": 14.89, "magnetic_order": "none", "dimensions_of_bonding": 3, "is_polar": false, "nearest_neighbours_Å": {"Pd–Al": 2.61, "Sc–Pd": 2.89}, "neighbours": {"Sc": "8 Pd at 2.89 Å and 4 Sc at 3.06 Å", "Pd1": "8 Al at 2.64 Å and 6 Pd (2 at 3.04 and 4 at 3.06 Å)", "Pd2": "4 Al at 2.61 Å, 4 Sc at 2.89 Å and 5 Pd (1 at 3.01 and 4 at 3.06 Å)", "Pd3": "8 Al (4 at 2.64 and 4 at 2.66 Å) and 6 Pd (1 at 3.01, 1 at 3.04 and 4 at 3.06 Å)", "Al1": "8 Pd (4 at 2.61 and 4 at 2.66 Å) and 5 Al (4 at 3.06 and 1 at 3.07 Å)", "Al2": "8 Pd at 2.64 Å and 6 Al (1 at 3.04, 4 at 3.06 and 1 at 3.07 Å)"}, "shortest_distances_of_other_pairs_Å": {"Sc–Al": 3.38}, "lowest_mixture_of_other_formulas": [{"formula": "PdAl", "space_group": "P2_13", "share_of_atoms": 0.6, "formation_energy_eV_per_atom": -0.926, "structure_is_from": "the Materials Project"}, {"formula": "ScPd2Al", "space_group": "Fm-3m", "share_of_atoms": 0.4, "formation_energy_eV_per_atom": -0.965, "structure_is_from": "the Materials Project"}], "energy_above_that_mixture_meV_per_atom": 48}, "notes_on_the_results": {"notes": ["No lower state came from starting with parallel or opposed spins."]}, "run_times": {"relaxation_and_ground_state": ["The learned potential PET-MAD, first guess at the structure, which DFT may not use (10 atoms): 17 s on 4 vCPUs (Intel Xeon).", "r²SCAN single point, 6 runs (10 atoms): from 10 s (256 k-points, light settings) to 40 s (576 k-points) on 4 vCPUs (Intel Xeon), summing to 2.4 min.", "r²SCAN single point, 4 runs (20 atoms, 128 k-points, spin-polarised, light settings): 14 to 19 s each on 16 vCPUs (Intel Xeon), summing to 70 s.", "r²SCAN relaxation (10 atoms, 288 k-points, 6 steps): 15 s on 16 vCPUs (Intel Xeon).", "r²SCAN single point with band energies (10 atoms, 324 k-points, bands at 162 k-points): 11 s on 16 vCPUs (Intel Xeon).", "Together these used 36 vCPU-minutes."]}}